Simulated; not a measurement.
{"formula": "Mg4GaSn", "space_group": "C2/m", "property": "orbital make-up of the electronic states", "method": {"name": "r²SCAN, with Löwdin's projections of the states", "program": "our DFT code", "known_error": "In our tests on 61 crystals, our DFT code and VASP agreed within 0.05 eV on a centre and 1 point on a share nine times in ten, but another choice of orbitals often changes a share by 10 to 60% of itself, and typically moves a centre by 0.1 eV, or by 0.3 for an early metal's d and 0.7 for a metal's p."}, "notes": ["Our DFT code projects the states on free atoms' orbitals, made orthogonal by Löwdin's method, and our own script averages over energy, so counts and shares are approximate.", "A shell's centre is the mean energy of the middle 80% of its filled states, over all its element's atoms, and its marks are the means around their 10% and 90% points. Its count includes its share of the bonds, so a formally empty shell has one too.", "Energies are from the Fermi level, and states are counted down to −17 eV. A shell may have gaps between its marks, so its centre is a mean and needn't be a level. Weight in a distant band can pull a mark far out, and the centre too.", "Densities of states are of both spins, and are converged to about 5%, except beside narrow peaks and in dips. Those at the Fermi level are averaged over about 0.1 eV, so beside a steep edge they take in its tail.", "These states are calculated without spin–orbit coupling, which would split Sn 5p."], "caution": "Some of these results are doubtful; see the notes after them.", "structure": {"cell": {"a": 9.871, "b": 4.299, "c": 6.428, "beta": 109.62}, "sites": [["Mg", "4i", 0.3349, 0, 0.1627], ["Mg", "4i", 0.3399, 0, 0.6793], ["Ga", "2a", 0, 0, 0], ["Sn", "2c", 0, 0, 0.5]], "relaxed_in": "r²SCAN", "starting_structure": "a calculated one from the Alexandria database"}, "values": {"filled_shells": {"Ga 4s": {"electrons_per_atom": 1.7, "centre_eV": -5.94, "lower_mark_eV": -8.7, "upper_mark_eV": -1.6}, "Ga 4p": {"electrons_per_atom": 3.1, "centre_eV": -2.91, "lower_mark_eV": -6.3, "upper_mark_eV": -0.8}, "Sn 5s": {"electrons_per_atom": 1.7, "centre_eV": -7.52, "lower_mark_eV": -9.4, "upper_mark_eV": -2.7}, "Sn 5p": {"electrons_per_atom": 3.8, "centre_eV": -3.08, "lower_mark_eV": -5.9, "upper_mark_eV": -0.9}}, "states_at_the_fermi_level_per_eV_per_atom": 0.4, "mean_states_per_eV_per_atom_in_ranges_from_the_fermi_level": {"−1.5 to 0 eV": 0.34, "−0.3 to 0 eV": 0.34, "0 to 0.3 eV": 0.4, "0 to 1.5 eV": 0.42}, "shares_at_the_fermi_level_percent": {"Ga 4p": 16, "Sn 5p": 14, "Ga 4s": 4, "Sn 5s": 3, "the rest": 63}, "states_at_the_fermi_level_per_eV_per_atom_of_its_element": {"Ga 4s": 0.091, "Ga 4p": 0.39, "Sn 5s": 0.061, "Sn 5p": 0.33}}, "ground_state": {"method": "r²SCAN", "program": "our DFT code", "energy_above_hull_meV_per_atom": 129, "magnetic_order": "none"}, "notes_on_the_results": {"notes": ["Within 1.5 eV of the Fermi level the density of states, per eV and atom and averaged over about 0.1 eV, is highest (0.47) at the upper end of that range. Within 1.5 eV of the Fermi level it is lowest (0.26) at −0.50 eV.", "The rest of the states lies in shells that aren't named, such as most elements' outer s, or in no orbital, as between the atoms. At the Fermi level it is so large that the named shells are a poor description. Most metals' empty p shells aren't projected on, so their neighbours' counts and shares take in part of that weight."]}, "run_times": {"this_property": ["Our DFT code, r²SCAN single point with density of states (6 atoms, 486 k-points, 3,179-point k-mesh for the density of states): 12 s on 16 vCPUs (AMD EPYC)."]}}